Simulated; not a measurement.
{"formula": "CuFeCr4Se4S4", "space_group": "F-43m", "property": "magnetic ground state among collinear orders", "method": {"name": "r²SCAN", "program": "dft", "known_error": "On insulators without a U in our tests, it told rightly whether a magnet has a net moment or is an antiferromagnet in 124 of 135, missed measured ordered moments by 0.4 μB on average, and gave an order to 9 of 22 that really have none. Its competing phases and elements may have used one too. Put on one zero, their energies agreed within 0.13 meV per atom in nine of ten, but about one magnetic run in fifty ended in another state."}, "notes": ["The moments are spins alone, and a site's is that within a sphere whose radius is about 0.4 of its atom's shortest bond.", "r²SCAN's large moments can open a gap in a chalcogenide or pnictide of Fe, Co or Ni that is really a metal, as FeSe is, though a real gap may also be over twice as wide."], "caution": "Some of these results are doubtful; see the notes after them.", "structure": {"cell": {"a": 10.198}, "sites": [["Cu", "4a", 0, 0, 0], ["Fe", "4c", 0.25, 0.25, 0.25], ["Cr", "16e", 0.6317, 0.6317, 0.6317], ["Se", "16e", 0.3833, 0.3833, 0.3833], ["S", "16e", 0.8662, 0.8662, 0.8662]], "relaxed_in": "r²SCAN", "starting_structure": "a calculated one from the Materials Project"}, "values": {"magnetic_order": "ferrimagnetic", "kind_of_order_is_decided_in_this_method": true, "net_moment_μB_per_formula_unit": 7.0, "magnetisation_T": 0.31, "site_moments_μB": {"Cu": -0.09, "Fe": -3.47, "Cr": 2.73, "Se": -0.14, "S": -0.11}, "list_of_orders": [{"order": "the ground state's order (spins opposed in none of the Cr–Cr pairs at 3.41 Å, none at 3.83 Å and all of the Cr–Fe pairs at 4.27 Å)", "energy_meV_per_magnetic_atom": -73}, {"order": "spins opposed in half of the Cr–Cr pairs at 3.41 Å, none at 3.83 Å and 3/4 of the Cr–Fe pairs at 4.27 Å", "energy_meV_per_magnetic_atom": -64}, {"order": "spins opposed in 2/3 of the Cr–Cr pairs at 3.41 Å, none at 3.83 Å and half of the Cr–Fe pairs at 4.27 Å", "energy_meV_per_magnetic_atom": -58}, {"order": "parallel spins", "energy_meV_per_magnetic_atom": 0}]}, "ground_state": {"method": "r²SCAN", "program": "dft", "energy_above_hull_meV_per_atom": 22}, "notes_on_the_results": {"notes": ["By their coarse meshes of k-points, the list's energies can be several meV off.", "Spins are parallel out to 3.80 Å, and opposed in all of the Cr–Fe pairs at 4.25 Å.", "This is the lowest state found from 12 collinear starts. The list's distances and energies, per Fe or Cr atom, are from rougher runs with fewer k-points, on the structure relaxed from parallel spins. With the two compared states relaxed and with the full k-points, this state lies 77 meV per Fe or Cr atom below parallel spins. The list leaves out further states, from −52 up."]}}